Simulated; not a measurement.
{"formula": "AlSbO3", "space_group": "P2_12_12_1", "property": "effective masses", "method": {"name": "r²SCAN+rVV10 without spin–orbit coupling or phonons, as the bare bands' conductivity masses, averaged over each edge's carriers at 300 K", "program": "The DFT code and BoltzTraP2 26.3.1", "known_error": "We have no test on bands as narrow as its holes', whose masses depend strongly on the functional, and whose real carriers often hop as small polarons, while in our tests the electrons' masses of 12 semiconductors were 8% off HSE06's."}, "notes": ["The layers lie in the ab plane.", "A carrier's mass is the harmonic mean over directions.", "The distance to the next band is the least at one k-point, among the states within 0.1 eV of the edge.", "Spin–orbit coupling on its heavy atoms can change the masses markedly.", "Coordinates of k are in the reciprocal axes of the conventional cell.", "The remaining notes are on the crystal's structure and ground state.", "The gap in r²SCAN+rVV10 is typically 20 to 30% too narrow, by our tests."], "caution": "The crystal's structure or ground state is in some doubt; see the notes after the results.", "structure": {"cell": {"a": 5.025, "b": 5.39, "c": 11.162}, "sites": [["Al", "4a", 0.2439, 0.0819, 0.4885], ["Sb", "4a", 0.2455, 0.4346, 0.191], ["O", "4a", 0.0943, 0.6511, 0.0495], ["O", "4a", 0.1058, 0.9606, 0.8482], ["O", "4a", 0.234, 0.1518, 0.0906]], "relaxed_in": "r²SCAN+rVV10", "starting_structure": "a calculated one from the Materials Project"}, "values": {"electron_mass_mₑ": 1.7, "electron_masses_by_direction_mₑ": {"along a": 1.3, "along c": 1.5, "along b": 2.9}, "electron_mass_within_layers_mₑ": 1.8, "electron_density_of_states_mass_mₑ": 3.0, "effective_density_of_conduction_states_at_300_K_per_cm3": 1.3e+20, "conduction_bottom_at": "zone-boundary point k = (0.5, 0.5, 0)", "distance_to_the_next_conduction_band_eV": 0.0, "hole_mass_mₑ": 5.1, "hole_masses_by_direction_mₑ": {"along b": 3.1, "along c": 4.5, "along a": 19}, "hole_mass_within_layers_mₑ": 5.3, "hole_density_of_states_mass_mₑ": 10, "effective_density_of_valence_states_at_300_K_per_cm3": 8.1e+20, "valence_top_at": "near k = (0, 0.33, 0)", "distance_to_the_next_valence_band_eV": 0.0}, "ground_state": {"method": "r²SCAN+rVV10", "program": "dft", "energy_above_hull_meV_per_atom": 117, "magnetic_order": "none"}, "notes_on_the_results": {"notes": ["Two bands meet at the conduction bottom, to within 5 meV.", "The remaining notes are on the crystal's structure and ground state.", "The crystal's relaxation began in space group P2_1 with 20 atoms in the primitive cell, and ended within 0.03 Å of the higher symmetry of space group P2_12_12_1.", "Another structure of this formula, one from Alexandria in space group R-3, lies 116 meV per atom below the crystal."]}, "run_times": {"this_property": ["r²SCAN+rVV10 single point with band energies, 6 runs (20 atoms, 36 k-points): from 12 s (bands at 62 k-points) to 49 s (bands at 320 k-points) on 16 vCPUs (AMD EPYC), summing to 2.6 min.", "r²SCAN+rVV10 single point with band energies (20 atoms, 36 k-points, bands at 2 k-points): 17 s on 4 vCPUs (AMD EPYC).", "BoltzTraP2, band interpolation and Boltzmann transport (20 atoms, 8 bands, 662 irreducible k-points): 23 s on 4 vCPUs (Intel Xeon).", "Together these used 45 vCPU-minutes."]}}